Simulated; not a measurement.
{"formula": "Ba2MgAg4Ge3", "space_group": "P-4m2", "property": "Bader charges", "method": {"name": "r²SCAN, with Bader's analysis of the density", "program": "our DFT code", "known_error": "In our tests on over 100 crystals, our DFT code's and VASP's mean charges of an element differed by 0.01 e in the median, and by about 0.3 e at most, in perchlorates, where our DFT code's match a calculation with all the electrons."}, "notes": ["Sites are numbered by element in the order of the structure's list, and are given only where an element's atoms differ by 0.05 e or more.", "A Bader charge is not an oxidation state: in a salt it's usually smaller, and in an alloy it also counts how the atoms share the space.", "Our own script averages the atoms' charges, and gives any maximum of the density on a bond between two like atoms of a non-metal or metalloid to those atoms.", "Electrons between the atoms, as in an electride, count as an atom's unless the density has a maximum there."], "values": {"mean_charges_e": {"Ba": 1.26, "Mg": 1.41, "Ag": -0.61, "Ge": -0.5}, "charges_of_unlike_sites_e": {"Ag1": -0.28, "Ag2": -0.27, "Ag3": -0.93, "Ge1": -0.65, "Ge2": -0.43}, "mean_basin_volumes_Å3": {"Ba": 26.6, "Mg": 8.6, "Ag": 25.1, "Ge": 24.5}}, "structure": {"cell": {"a": 4.614, "c": 11.081}, "sites": [["Ba", "2g", 0, 0.5, 0.2613], ["Mg", "1a", 0, 0, 0], ["Ag", "1c", 0.5, 0.5, 0.5], ["Ag", "1d", 0, 0, 0.5], ["Ag", "2g", 0, 0.5, 0.867], ["Ge", "1b", 0.5, 0.5, 0], ["Ge", "2g", 0, 0.5, 0.6271]], "relaxed_in": "r²SCAN", "starting_structure": "a calculated one from the Alexandria database"}, "ground_state": {"method": "r²SCAN", "program": "our DFT code", "energy_above_hull_meV_per_atom": 120, "magnetic_order": "none"}, "run_times": {"this_property": ["Our DFT code, r²SCAN single point with Bader charges (10 atoms, 384 k-points): 41 s on 4 vCPUs (Intel Xeon)."]}}